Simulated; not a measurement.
{"formula": "Mn(SCN)2", "space_group": "C2/m", "property": "relaxed structure and formation energy", "method": {"name": "r²SCAN+rVV10", "program": "dft", "known_error": "On layered crystals in our tests, it missed measured formation enthalpies by 0.08 eV per atom and volumes by 1.9% on average. Its competing phases and elements may have used any of our builds. Put on one zero, their energies agreed within 0.13 meV per atom in nine of ten, but about one magnetic run in fifty ended in another state."}, "notes": ["A learned potential took the relaxation's first steps, and DFT finished it. No distortion of lower symmetry was looked for, except any that an order of spins or orbitals brings, so the crystal may be unstable against one.", "The hull is built from a list of measured and predicted phases of these elements, in the same method. Most of those were relaxed by a learned potential and then loosely by DFT, which in a few left the potential's cell as it was.", "In our tests the cohesive energies of 22 transition metals missed by 0.4 eV per atom on average, and a compound carries its elements' errors in proportion.", "Our list of phases has no other structure of this formula, so none was compared.", "Its gap is called direct or indirect in the zone of the magnetic cell, which is twice as large as the crystal's primitive cell and folds its bands.", "Without a U, the gap in r²SCAN+rVV10 of a compound with moments on an open d shell can be several times too narrow.", "r²SCAN+rVV10 can choose the wrong magnetic order, or give one to a crystal that really has none."], "structure": {"cell": {"a": 10.653, "b": 3.846, "c": 6.11, "beta": 103.22}, "sites": [["Mn", "2a", 0, 0, 0], ["C", "4i", 0.2424, 0, 0.7802], ["N", "4i", 0.1419, 0, 0.8273], ["S", "4i", 0.3829, 0, 0.7162]], "relaxed_in": "r²SCAN+rVV10", "before_relaxation": {"source": "a calculated one from the Open Quantum Materials Database", "space_group": "C2/m", "cell": {"a": 10.676, "b": 3.876, "c": 6.172, "beta": 104.36}, "sites": [["Mn", "2a", 0, 0, 0], ["C", "4i", 0.2409, 0, 0.7826], ["N", "4i", 0.139, 0, 0.8258], ["S", "4i", 0.3807, 0, 0.7206]]}}, "values": {"formation_energy_eV_per_atom": -0.088, "energy_above_hull_meV_per_atom": 268, "cohesive_energy_eV_per_atom": 5.03, "band_gap_eV": 2.19, "gap_is_direct": false, "least_direct_gap_eV": 2.32, "density_g_per_cm3": 2.33, "volume_Å3_per_atom": 17.4, "magnetic_order": "antiferromagnetic", "kind_of_order_is_decided_in_this_method": true, "net_moment_μB_per_formula_unit": 0.0, "dimensions_of_bonding": 2, "is_polar": false, "nearest_neighbours_Å": {"C–N": 1.17, "C–S": 1.63, "Mn–N": 2.03}, "neighbours": {"Mn": "2 N at 2.03 Å (180° apart) and 4 S at 2.70 Å [MnN₂S₄ octahedron]", "C": "1 N at 1.17 Å and 1 S at 1.63 Å (N–C–S 180°)", "N": "1 C at 1.17 Å and 1 Mn at 2.03 Å (C–N–Mn 163°)", "S": "1 C at 1.63 Å and 2 Mn at 2.70 Å"}, "shortest_distances_of_other_pairs_Å": {"Mn–Mn": 3.85}, "lowest_mixture_of_other_formulas": [{"formula": "MnS2", "space_group": "P-3m1", "share_of_atoms": 0.429, "formation_energy_eV_per_atom": -0.8, "structure_is_by_analogy": true}, {"formula": "N2", "space_group": "P4_2/mnm", "share_of_atoms": 0.286, "formation_energy_eV_per_atom": -0.047, "structure_is_from": "the Materials Project"}, {"formula": "C", "share_of_atoms": 0.286}], "energy_above_that_mixture_meV_per_atom": 268}, "measured": ["Measured: band gap 4.2 eV (powder, diffuse reflectance).", "Measured: volume 18.02 Å³/atom (2 K, diffraction)."], "notes_on_the_results": {"notes": ["Through its 2 N and 4 S, Mn shares edges with 2 Mn. That count leaves out C.", "The strongest bonds, judged by their lengths, form layers, and the shortest contact between those is C–S at 3.58 Å.", "The formation energy is relative to antiferromagnetic δ-Mn (lower in r²SCAN+rVV10 than its usual form), graphite, N₂ molecules and orthorhombic S₈.", "The relaxed crystal is itself among the listed phases, and the Materials Project or the COD lists a sample in its space group."]}, "run_times": {"relaxation_and_ground_state": ["r²SCAN+rVV10 single point, 9 runs (spin-polarised): from 6 s (7 atoms, 72 k-points) to 10 s (7 atoms, 96 k-points, light settings) on 4 vCPUs, summing to 78 s.", "r²SCAN+rVV10 single point, 3 runs (spin-polarised, light settings): from 5 s (14 atoms, 40 k-points) to 9 s (28 atoms, 24 k-points) on 16 vCPUs (AMD EPYC), summing to 21 s.", "r²SCAN+rVV10 relaxation, 2 runs (spin-polarised): 14 s (14 atoms, 36 k-points, 8 steps) and 20 s (7 atoms, 72 k-points, 10 steps) on 4 vCPUs.", "r²SCAN+rVV10 relaxation (7 atoms, 300 k-points, spin-polarised, 2 steps): 3 s on one H100 GPU.", "r²SCAN+rVV10 relaxation (14 atoms, 150 k-points, spin-polarised, 2 steps): 8 s on 16 vCPUs (AMD EPYC).", "r²SCAN+rVV10 single point with band energies (14 atoms, 150 k-points, bands at 102 k-points, spin-polarised): 3 s on one H100 GPU.", "r²SCAN+rVV10 single point with band energies (14 atoms, 150 k-points, bands at 39 k-points, spin-polarised): 20 s on 4 vCPUs (AMD EPYC).", "Together these used 17 vCPU-minutes and 6 s of an H100."]}}